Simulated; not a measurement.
{"formula": "BaMg30CoO32", "space_group": "P4/mmm", "property": "orbital make-up of the electronic states", "method": {"name": "r²SCAN+U (U = 2.3 eV on Co), with Löwdin's projections of the states", "program": "our DFT code", "known_error": "In our tests on eleven compounds of Cr to Ni, VASP's U, which acts on other orbitals than our DFT code's, gave the d states 1 to 9 points more of the valence edge, in one made the lowest empty state another band's, and moved the d states' centre up by up to 0.4 eV and the anion's p down by up to 0.6 in the five where those were compared, while another choice of orbitals often changes a share by 10 to 60% of itself."}, "notes": ["Our DFT code projects the states on free atoms' orbitals, made orthogonal by Löwdin's method, and our own script averages over energy, so counts and shares are approximate.", "A shell's centre is the mean energy of the middle 80% of its filled states, over all its element's atoms, and its marks are the means around their 10% and 90% points. Its count includes its share of the bonds, so a formally empty shell has one too.", "What a shell has below the lowest energy that is counted, as in the 2s bands of N, O and F, is left out, so its count can be short.", "Energies are from the valence-band top, and states are counted down to −12 eV, or −17 for Ba 5p. A shell may have gaps between its marks, so its centre is a mean and needn't be a level. Weight in a distant band can pull a mark far out, and the centre too.", "The U lowers the filled states of the shell that it acts on and raises the empty ones, so these figures depend on its size.", "The shares of the highest filled and the lowest empty state are means over any states that are degenerate with them. Those within 0.3 eV can differ, since a flatter band nearby can outweigh that state.", "The rest of the states lies in shells that aren't named, such as most elements' outer s, or in no orbital, as between the atoms. Most metals' empty p shells aren't projected on, so their neighbours' counts and shares take in part of that weight.", "The empty d shell of Ba is projected on for the shares, and not for the counts.", "The d shell of Ba is wide enough to take in part of the neighbours' states, so its weight in the filled states can be too high.", "These states are calculated without spin–orbit coupling, which would split Ba 5p.", "The remaining notes are on the crystal's structure and ground state.", "In our tests on oxides, the gap in r²SCAN with a U missed measured ones by 0.5 eV on average, and was about as often too wide as too narrow.", "r²SCAN+U can choose the wrong magnetic order, or give one to a crystal that really has none."], "caution": "The crystal's structure or ground state is in some doubt; see the notes after the results.", "structure": {"cell": {"a": 8.555, "c": 8.533}, "sites": [["Ba", "1a", 0, 0, 0], ["Mg", "1c", 0.5, 0.5, 0], ["Mg", "1d", 0.5, 0.5, 0.5], ["Mg", "2e", 0, 0.5, 0.5], ["Mg", "2f", 0, 0.5, 0], ["Mg", "4j", 0.2572, 0.2572, 0], ["Mg", "4k", 0.2501, 0.2501, 0.5], ["Mg", "8s", 0.2582, 0, 0.2572], ["Mg", "8t", 0.2509, 0.5, 0.2511], ["Co", "1b", 0, 0, 0.5], ["O", "2g", 0, 0, 0.2775], ["O", "2h", 0.5, 0.5, 0.2513], ["O", "4i", 0, 0.5, 0.2548], ["O", "4l", 0.2785, 0, 0], ["O", "4m", 0.2599, 0, 0.5], ["O", "4n", 0.2556, 0.5, 0], ["O", "4o", 0.252, 0.5, 0.5], ["O", "8r", 0.2493, 0.2493, 0.2497]], "relaxed_in": "r²SCAN+U (U = 2.3 eV on Co)", "starting_structure": "a calculated one from the Materials Project"}, "values": {"filled_shells": {"Ba 5p": {"electrons_per_atom": 5.6, "centre_eV": -10.63, "lower_mark_eV": -11.3, "upper_mark_eV": -3.7}, "Co 3d": {"electrons_per_atom": 7.2, "centre_eV": -2.99, "lower_mark_eV": -5.9, "upper_mark_eV": -0.6}, "O 2p": {"electrons_per_atom": 5.5, "centre_eV": -3.64, "lower_mark_eV": -5.6, "upper_mark_eV": -2.3}}, "shares_within_0.3_eV_of_the_valence_band_top_percent": {"O 2p": 60, "Co 3d": 30, "the rest": 9}, "shares_within_0.3_eV_of_the_conduction_band_bottom_percent": {"Co 3d": 90, "O 2p": 5, "Ba 5d": 2, "the rest": 2}, "shares_of_the_highest_filled_state_percent": {"O 2p": 61, "Co 3d": 29, "the rest": 9}, "shares_of_the_lowest_empty_state_percent": {"Co 3d": 89, "Ba 5d": 5, "O 2p": 4, "the rest": 2}, "other_spins_edge_below_the_valence_band_top_eV": 0.5, "other_spins_edge_above_the_conduction_band_bottom_eV": 0.62, "top_and_bottom_have_opposite_spins": true}, "ground_state": {"method": "r²SCAN+U", "program": "our DFT code", "energy_above_hull_meV_per_atom": 86, "magnetic_order": "ferromagnetic", "kind_of_order_is_decided_in_this_method": false}, "notes_on_the_results": {"notes": ["The highest energy at which Ba 5p holds most of the states is −11.09 eV, and the next band begins 4.50 eV above that.", "The remaining notes are on the crystal's structure and ground state.", "The magnetic order is undecided, since the lowest states are too close to rank with confidence. The spins lie 8.5 Å or more apart and hardly couple, so they would be paramagnetic at all but the lowest temperatures.", "The gap depends on the order: in r²SCAN+U and on the same k-points, another state, with opposed spins and no net moment, has a gap that is 0.29 eV wider.", "The electrons with a U may settle in several states, and this is the lowest that a search found in this cell."]}, "run_times": {"this_property": ["Our DFT code, r²SCAN+U single point with density of states, 2 runs (64 atoms, 3×3×3 k-mesh, 7×7×7 k-mesh for the density of states, spin-polarised): 21 min each on 16 vCPUs (Intel Xeon).", "Of these, the runs added for the analysis of the shells (methods run: r²SCAN+U) used 5.6 vCPU-hours.", "Of these, the runs added for the analysis of the band edges (methods run: r²SCAN+U) used 5.6 vCPU-hours.", "A calculation may also rest on runs that weren't added for it."]}}